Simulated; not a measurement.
{"formula": "LiNbO3", "space_group": "R3c", "property": "spin–orbit splittings at the band edges", "method": {"name": "r²SCAN with spin–orbit coupling", "program": "dft", "known_error": "In our tests on 11 semiconductors with no atom heavier than tellurium, r²SCAN's split-off energies were typically 5% under the measured ones (in Carrier and Wei, arXiv:cond-mat/0403409), while its gaps are usually too narrow, and its spin splittings have had only one test against measurement (Sakano et al., arXiv:1205.3005)."}, "notes": ["The bands, and so the gap, were made self-consistent with spin–orbit coupling, with no atom moved.", "Coordinates of k are in the reciprocal axes of the conventional cell.", "The remaining notes are on the crystal's structure and ground state.", "In a wide-gap oxide of Ti, V, Nb, Ta, Mo or W, the gap in r²SCAN is typically 0 to 15% below the measured edge of absorption, by our tests."], "structure": {"cell": {"a": 5.138, "c": 13.885}, "sites": [["Li", "6a", 0, 0, 0], ["Nb", "6a", 0, 0, 0.218], ["O", "18b", 0.0448, 0.3436, 0.281]], "relaxed_in": "r²SCAN", "starting_structure": "a calculated one from the Materials Project"}, "values": {"r²SCAN_gap_without_the_coupling_eV": 4.0, "r²SCAN_gap_with_the_coupling_eV": 3.96, "valence_top_at": "near k = (0, 0, 0.5)", "conduction_bottom_at": "near k = (0.24, 0.38, 1)", "valence_spin_splitting_meV": 2, "conduction_spin_splitting_meV": 57}, "measured": ["Measured: optical gap 3.85 eV (optical absorption).", "Measured: optical gap 3.95 eV (taking the gap as indirect, at an unstated temperature, by optical absorption, on a near-stoichiometric single crystal).", "Measured: optical gap 3.83 eV (optical absorption)."], "ground_state": {"method": "r²SCAN", "program": "dft", "energy_above_hull_meV_per_atom": 0, "magnetic_order": "none"}, "notes_on_the_results": {"notes": ["Without the coupling, neither edge is a threefold level that lies clear of the other bands, so no split-off energy is given.", "Spins at the valence edge: the band's two branches lie 2.3 meV apart. The edge is a valley away from the k-points at which time reversal makes them meet, so it has no linear coefficient.", "Spins at the conduction edge: the band's two branches lie 57 meV apart. The edge is a valley away from the k-points at which time reversal makes them meet, so it has no linear coefficient. Of such points the band comes nearest to the edge at Γ, 73 meV higher, near which its branches part by 2αk, with α of 0.12 eV Å along [0 0 1] and next to nothing across it.", "The remaining notes are on the crystal's structure and ground state.", "The crystal's relaxation began in space group P1 with 70 atoms in the primitive cell, and ended within 0.03 Å of the higher symmetry of space group R3c."]}, "run_times": {"this_property": ["r²SCAN+SOC single point with band energies (10 atoms, 108 k-points, with a search for the band edges over many further k-points): 8 s on 16 vCPUs (AMD EPYC)."]}}